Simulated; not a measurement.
{"material": "amorphous SiO₂/largely crystalline HfO₂ with an oxide layer of 75% B and 25% Ag", "family": "dipole layers between amorphous silica and largely crystalline hafnia", "design": {"dopant": "Ag", "codopant": "B", "share": 75}, "added_cations_1e14_per_cm2": {"Ag": 1.81, "B": 5.44}, "method": "Learned potentials made this structure. NEP89 quenched the two films, and PET-MAD relaxed them, and then, with every mass set to 25 u, melted the middle of the stack at 5000 K, held it at 3200 K for 4.5 ps, cooled it to 1400 K in 9 ps and then to 100 K, and relaxed it. r²SCAN at 500 eV (PAW, Γ point, dipole correction) then relaxed it for up to 12 steps, towards 0.12 eV/Å. Atoms tagged 0 stayed where the potentials put them, and those tagged 2 moved as one body. The undoped stacks' and crystalline oxides' values were calculated beforehand in the DFT code, with the same PAW files. A threshold shift is the vacuum step of a blank, which is the same stack with a layer of HfO₂, less this stack's.", "check_against_measurements": "This method missed its check: for six elements, differences between mean shifts were 0.32 V off, where 0.25 was allowed and predicting no change gives 0.44. That supports a large change's direction, and not its size. The other quantities are unchecked. No measured shift was compared for Ag. No measured shift was compared for B.", "limits": "There is no silicon channel, gate metal or fixed charge, and the layer was put at the interface by hand. The potentials have no explicit long-range electrostatics. PET-MAD's energies favour large dipoles more than r²SCAN's do, so it probably exaggerates differences between layers. The slab's free faces can set its gap. The melt's height is fixed by an assumed volume for each oxide, which the added thickness mostly repeats.", "note": "This is one small glass. Its step scatters from glass to glass by 0.6 to 1.2 V, depending on the layer, so only the mean of many is a prediction. A state's shares are as the DFT code divides it among the atoms, and another division would give other shares.", "zero_of_the_shifts": "The blank only adds HfO₂ to HfO₂, which should shift nothing, yet its vacuum step lies 0.26 ± 0.05 V from that of the stack with no layer, for an unknown cause. So the zero of these shifts is unsure by about that much, and those from the blank were mostly more negative than the measured ones.", "threshold_shift_of_all_cells_V": {"mean": -0.613, "standard_error": 0.095, "cells": 127, "mean_from_the_stack_with_no_layer": -0.352}, "r2SCAN": {"vacuum_step_hafnia_less_silica_eV": -1.042, "slab_gap_eV": 3.421, "highest_filled_state_shares": {"Si": 0.0, "O": 0.39, "Hf": 0.03, "B": 0.0, "Ag": 0.57}, "lowest_empty_state_shares": {"Si": 0.01, "O": 0.47, "Hf": 0.25, "B": 0.02, "Ag": 0.25}, "threshold_shift_V": 0.191, "largest_force_left_eV_per_angstrom": 0.428, "dopants": {"Ag": {"effective_coordination_number": 3.98, "oxygen_bond_angstrom": 2.409, "share_of_its_oxygens_on_Si": 0.33, "share_of_its_oxygens_on_Hf": 1.0}, "B": {"effective_coordination_number": 2.95, "oxygen_bond_angstrom": 1.37, "share_of_its_oxygens_on_Si": 0.2, "share_of_its_oxygens_on_Hf": 0.8}}, "Si_O_Si_bridges": 44, "oxygens_on_one_Si": 8, "O_O_bonds": 0}, "structure_from_the_learned_potentials": {"cell_angstrom": [10.5, 10.5, 29.0], "elements": "Si O Si O O O O O O Si O O O O Si Si O Si O Si O O O O Si O Si Si O O Si O O Si Si Si O O O Si O Si O O O Si Si Si Si O O O O O O O O O O O Si Si O O Si O O Si O O O O O O O Hf Hf O O Hf O O O Hf O O Hf O Hf O O Hf O Hf O O Hf Hf O O Hf O O Hf O O O O Hf Hf Hf O O O O O Hf O Hf O O O O O O O O Hf Hf O O O Hf Hf Hf O O O O O O Hf Hf O O B O O B O O O O B O Ag B B B O O Ag", "tags": "000101000011010100011110011110011111011001010010000110010001110111100011112121111121212121212111112212112121222211122122222112111221221212221222111111111111111111", "positions_angstrom": [[9.522, 5.212, 6.581], [1.116, 10.161, 7.791], [8.882, 2.516, 6.574], [1.402, 10.053, 11.899], [2.77, 6.05, 5.748], [6.843, 4.106, 18.162], [8.828, 3.955, 5.797], [6.67, 3.954, 9.147], [2.35, 8.626, 5.866], [1.227, 9.735, 6.202], [0.282, 7.785, 12.723], [9.182, 5.674, 12.707], [7.623, 1.512, 6.307], [4.436, 8.308, 10.201], [9.323, 7.994, 6.52], [3.494, 4.408, 9.29], [2.025, 3.406, 5.486], [4.542, 7.228, 9.031], [2.175, 1.933, 7.537], [2.623, 0.492, 11.359], [8.698, 0.998, 10.723], [0.769, 1.936, 9.663], [2.277, 2.023, 11.748], [5.944, 7.46, 8.213], [6.15, 8.318, 6.833], [3.988, 10.301, 11.917], [9.359, 7.228, 13.264], [10.277, 7.766, 9.603], [2.761, 0.35, 9.731], [8.635, 5.38, 7.948], [1.447, 2.0, 6.079], [7.011, 9.536, 10.748], [6.565, 2.081, 10.934], [6.943, 9.116, 12.338], [9.743, 5.056, 11.303], [1.352, 2.983, 10.811], [1.71, 0.561, 5.358], [4.34, 3.088, 9.711], [5.561, 8.286, 12.561], [3.375, 7.465, 6.317], [9.518, 6.581, 5.738], [6.023, 5.538, 18.318], [7.717, 8.217, 6.413], [4.355, 5.737, 9.639], [3.365, 7.484, 7.942], [2.111, 4.739, 6.462], [1.424, 8.434, 11.79], [8.258, 4.146, 8.924], [6.875, 0.624, 7.473], [3.033, 4.495, 7.758], [9.944, 7.774, 8.027], [9.394, 10.142, 16.001], [0.306, 3.886, 11.683], [5.924, 9.937, 6.925], [8.842, 2.826, 8.172], [9.427, 9.029, 10.15], [4.935, 7.755, 5.861], [0.576, 4.932, 6.96], [10.242, 9.147, 5.832], [1.262, 8.047, 10.204], [8.284, 10.13, 9.922], [5.869, 2.646, 9.589], [5.98, 1.523, 8.465], [9.973, 6.327, 10.315], [4.229, 8.682, 11.752], [8.688, 4.188, 10.461], [8.164, 8.13, 12.687], [1.67, 0.915, 8.689], [10.326, 1.927, 6.202], [8.086, 10.448, 8.318], [2.157, 4.228, 10.155], [2.89, 7.928, 12.285], [6.609, 1.478, 17.903], [10.188, 6.769, 17.709], [1.479, 4.811, 23.637], [8.578, 0.019, 18.097], [8.484, 6.256, 22.107], [4.718, 3.431, 19.002], [7.02, 9.42, 17.493], [10.207, 8.283, 16.317], [1.554, 8.454, 15.802], [8.158, 2.474, 14.868], [6.727, 2.42, 21.631], [9.92, 7.799, 19.57], [1.472, 2.367, 23.574], [9.307, 7.129, 14.866], [3.228, 3.663, 23.213], [1.479, 1.122, 19.986], [6.729, 3.67, 23.217], [5.508, 1.109, 15.72], [4.982, 10.062, 23.634], [3.238, 2.102, 19.48], [10.226, 7.663, 21.616], [0.859, 5.245, 18.455], [8.34, 9.214, 19.709], [1.182, 6.52, 19.92], [5.21, 2.848, 16.963], [10.405, 2.41, 19.447], [6.732, 10.39, 21.82], [8.485, 10.068, 23.631], [5.124, 10.216, 17.41], [3.232, 5.134, 21.822], [9.99, 1.576, 17.644], [6.702, 8.01, 19.355], [10.228, 10.389, 21.81], [3.044, 3.447, 14.279], [3.227, 2.413, 21.626], [9.784, 4.18, 18.964], [4.982, 1.004, 22.111], [10.232, 8.917, 23.2], [1.48, 1.001, 22.099], [10.22, 2.417, 21.62], [8.478, 1.464, 19.83], [6.89, 6.779, 17.776], [4.858, 2.492, 13.074], [8.48, 2.375, 23.583], [4.982, 6.252, 22.11], [8.424, 6.63, 20.013], [3.233, 8.915, 23.204], [6.742, 7.668, 21.625], [3.235, 7.661, 21.621], [3.234, 10.386, 21.813], [4.976, 4.814, 23.642], [1.852, 0.28, 15.734], [5.448, 6.172, 19.727], [1.481, 7.62, 23.569], [4.967, 9.006, 19.013], [0.187, 1.277, 15.723], [6.368, 1.641, 14.06], [8.491, 7.624, 23.582], [6.731, 5.141, 21.828], [8.1, 2.368, 12.609], [8.48, 1.008, 22.105], [1.481, 6.248, 22.103], [6.569, 2.544, 19.582], [4.975, 2.37, 23.587], [10.252, 9.267, 18.176], [4.987, 7.621, 23.58], [8.481, 4.818, 23.638], [10.23, 5.135, 21.817], [5.068, 1.21, 20.084], [6.737, 8.918, 23.21], [10.227, 3.664, 23.209], [1.483, 10.062, 23.624], [3.872, 1.374, 17.692], [3.506, 5.083, 17.057], [10.114, 1.597, 13.803], [3.692, 9.348, 16.348], [4.4, 3.256, 14.084], [4.856, 5.275, 17.151], [2.519, 5.887, 17.383], [1.769, 3.49, 19.041], [3.25, 3.778, 16.576], [2.389, 3.441, 15.483], [1.127, 3.137, 15.733], [3.206, 7.657, 19.185], [8.923, 2.148, 13.74], [7.837, 1.822, 11.362], [2.41, 9.53, 15.956], [6.918, 10.434, 13.255], [5.411, 3.61, 15.011], [7.929, 4.84, 14.866]]}, "structure_after_r2SCAN": {"cell_angstrom": [10.5, 10.5, 29.0], "elements": "Si O Si O O O O O O Si O O O O Si Si O Si O Si O O O O Si O Si Si O O Si O O Si Si Si O O O Si O Si O O O Si Si Si Si O O O O O O O O O O O Si Si O O Si O O Si O O O O O O O Hf Hf O O Hf O O O Hf O O Hf O Hf O O Hf O Hf O O Hf Hf O O Hf O O Hf O O O O Hf Hf Hf O O O O O Hf O Hf O O O O O O O O Hf Hf O O O Hf Hf Hf O O O O O O Hf Hf O O B O O B O O O O B O Ag B B B O O Ag", "tags": "000101000011010100011110011110011111011001010010000110010001110111100011112121111121212121212111112212112121222211122122222112111221221212221222111111111111111111", "positions_angstrom": [[9.522, 5.212, 6.581], [1.116, 10.161, 7.791], [8.882, 2.516, 6.574], [1.418, 10.067, 11.894], [2.77, 6.05, 5.748], [7.087, 4.144, 18.034], [8.828, 3.955, 5.797], [6.67, 3.954, 9.147], [2.35, 8.626, 5.866], [1.227, 9.735, 6.202], [0.29, 7.816, 12.697], [9.226, 5.707, 12.713], [7.623, 1.512, 6.307], [4.451, 8.308, 10.199], [9.323, 7.994, 6.52], [3.499, 4.406, 9.288], [2.025, 3.406, 5.486], [4.542, 7.228, 9.031], [2.175, 1.933, 7.537], [2.638, 0.507, 11.354], [8.698, 1.023, 10.725], [0.758, 1.937, 9.646], [2.258, 2.034, 11.732], [5.944, 7.46, 8.213], [6.15, 8.318, 6.833], [4.002, 10.308, 11.896], [9.395, 7.229, 13.292], [10.292, 7.781, 9.601], [2.769, 0.364, 9.724], [8.635, 5.38, 7.948], [1.447, 2.0, 6.079], [7.048, 9.524, 10.766], [6.566, 2.102, 10.969], [6.966, 9.125, 12.366], [9.745, 5.09, 11.309], [1.337, 2.992, 10.794], [1.71, 0.561, 5.358], [4.346, 3.087, 9.712], [5.575, 8.304, 12.566], [3.375, 7.465, 6.317], [9.518, 6.581, 5.738], [6.208, 5.564, 18.264], [7.717, 8.217, 6.413], [4.357, 5.737, 9.636], [3.365, 7.484, 7.942], [2.111, 4.739, 6.462], [1.44, 8.448, 11.778], [8.258, 4.146, 8.924], [6.875, 0.624, 7.473], [3.033, 4.495, 7.758], [9.944, 7.774, 8.027], [9.602, 10.292, 15.958], [0.303, 3.904, 11.654], [5.924, 9.937, 6.925], [8.842, 2.826, 8.172], [9.462, 9.061, 10.142], [4.935, 7.755, 5.861], [0.576, 4.932, 6.96], [10.242, 9.147, 5.832], [1.283, 8.065, 10.19], [8.299, 10.143, 9.93], [5.875, 2.645, 9.599], [5.98, 1.523, 8.465], [9.996, 6.339, 10.293], [4.247, 8.692, 11.748], [8.686, 4.224, 10.459], [8.178, 8.154, 12.784], [1.67, 0.915, 8.689], [10.326, 1.927, 6.202], [8.086, 10.448, 8.318], [2.159, 4.228, 10.143], [2.906, 7.938, 12.274], [6.881, 1.472, 17.909], [10.426, 6.872, 17.622], [1.724, 4.924, 23.586], [8.76, 0.112, 18.092], [8.729, 6.369, 22.056], [4.997, 3.563, 18.964], [7.261, 9.416, 17.462], [10.421, 8.449, 16.24], [1.739, 8.675, 15.677], [8.044, 2.621, 14.892], [6.972, 2.534, 21.58], [10.173, 7.881, 19.51], [1.717, 2.481, 23.524], [9.496, 7.233, 14.9], [3.473, 3.776, 23.162], [1.725, 1.256, 19.911], [6.974, 3.783, 23.167], [5.768, 1.127, 15.72], [5.227, 10.175, 23.583], [3.487, 2.256, 19.442], [10.471, 7.776, 21.565], [1.177, 5.348, 18.317], [8.565, 9.298, 19.68], [1.428, 6.615, 19.831], [5.45, 2.883, 16.866], [10.648, 2.551, 19.412], [6.977, 10.503, 21.77], [8.73, 10.181, 23.581], [5.364, 10.28, 17.356], [3.477, 5.247, 21.771], [10.178, 1.644, 17.666], [6.957, 8.068, 19.271], [10.473, 10.502, 21.759], [2.9, 3.296, 14.425], [3.472, 2.526, 21.575], [10.039, 4.279, 18.701], [5.227, 1.118, 22.061], [10.477, 9.03, 23.149], [1.725, 1.115, 22.048], [10.466, 2.53, 21.569], [8.729, 1.587, 19.824], [7.167, 6.749, 17.72], [4.648, 2.309, 13.092], [8.725, 2.488, 23.532], [5.227, 6.366, 22.059], [8.678, 6.711, 19.948], [3.478, 9.029, 23.153], [6.987, 7.782, 21.574], [3.48, 7.775, 21.57], [3.479, 10.499, 21.762], [5.221, 4.927, 23.591], [2.049, 0.509, 15.699], [5.677, 6.248, 19.658], [1.726, 7.733, 23.518], [5.215, 9.068, 18.973], [0.331, 1.438, 15.737], [6.376, 1.726, 13.946], [8.736, 7.738, 23.531], [6.976, 5.254, 21.777], [8.116, 2.406, 12.631], [8.725, 1.122, 22.054], [1.726, 6.361, 22.052], [6.799, 2.606, 19.532], [5.22, 2.484, 23.536], [10.465, 9.36, 18.126], [5.232, 7.734, 23.529], [8.726, 4.932, 23.588], [10.476, 5.248, 21.767], [5.294, 1.327, 20.04], [6.982, 9.031, 23.159], [10.472, 3.778, 23.158], [1.728, 10.175, 23.573], [4.144, 1.471, 17.678], [3.734, 5.177, 16.986], [10.17, 2.017, 13.937], [3.863, 9.522, 16.315], [4.232, 3.088, 14.102], [5.082, 5.354, 17.07], [2.764, 6.056, 17.194], [2.019, 3.692, 19.174], [3.438, 3.84, 16.653], [2.44, 3.497, 15.691], [1.187, 3.367, 16.114], [3.361, 7.879, 19.171], [8.892, 2.386, 13.846], [7.855, 1.846, 11.386], [2.593, 9.746, 15.889], [6.929, 10.471, 13.238], [5.285, 3.516, 14.927], [8.832, 5.2, 16.797]]}, "run_times": ["melt and quench of 2 cells with the learned potential PET-MAD, 64 runs (162 atoms): 2,825 to 5,617 s each on 4 vCPUs (AMD EPYC, Intel Xeon).", "r²SCAN relaxation, 127 runs (162 atoms): 125 to 1,172 s each on 16 vCPUs (AMD EPYC, Intel Xeon).", "HSE06 single point, 4 runs (162 atoms): 470 to 717 s each on 16 vCPUs (AMD EPYC, Intel Xeon)."]}